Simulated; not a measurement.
{"formula": "Cs2Se2S", "space_group": "Cmc2_1", "property": "spin–orbit splittings at the band edges", "method": {"name": "r²SCAN with spin–orbit coupling", "program": "dft", "known_error": "In our tests on 11 semiconductors with no atom heavier than tellurium, r²SCAN's split-off energies were typically 5% under the measured ones (in Carrier and Wei, arXiv:cond-mat/0403409), while its gaps are usually too narrow, and its spin splittings have had only one test against measurement (Sakano et al., arXiv:1205.3005)."}, "notes": ["The bands, and so the gap, were made self-consistent with spin–orbit coupling, with no atom moved.", "Coordinates of k are in the reciprocal axes of the conventional cell.", "The remaining notes are on the crystal's structure and ground state.", "The gap in r²SCAN+rVV10 is typically 20 to 30% too narrow, by our tests."], "structure": {"cell": {"a": 7.807, "b": 11.715, "c": 8.003}, "sites": [["Cs", "4a", 0, 0.0878, 0], ["Cs", "4a", 0, 0.3993, 0.2548], ["Se", "8b", 0.233, 0.3419, 0.8638], ["S", "4a", 0, 0.3055, 0.7079]], "relaxed_in": "r²SCAN+rVV10", "starting_structure": "a calculated one, made by putting other elements into a structure from the Materials Project or the Crystallography Open Database and relaxing it with the learned potential PET-OMat"}, "values": {"r²SCAN_gap_without_the_coupling_eV": 1.24, "r²SCAN_gap_with_the_coupling_eV": 1.24, "valence_top_at": "near k = (0.5, 0, 0)", "conduction_bottom_at": "zone-boundary point k = (0, 1, 0)", "valence_spin_splitting_meV": 6, "conduction_spin_splitting_meV": 0, "conduction_spin_splitting_coefficient_α_eV_Å": 0.15}, "ground_state": {"method": "r²SCAN+rVV10", "program": "dft", "energy_above_hull_meV_per_atom": 32, "magnetic_order": "none"}, "notes_on_the_results": {"notes": ["Without the coupling, neither edge is a threefold level that lies clear of the other bands, so no split-off energy is given.", "Spins at the valence edge: the band's two branches lie 6.3 meV apart. The edge is a valley away from the k-points at which time reversal makes them meet, so it has no linear coefficient. Of such points the band comes nearest to the edge at the zone-boundary point k = (0.5, 0.5, 0), 10 meV lower, near which its branches part by 2αk, with α of 0.05 eV Å roughly along [3 −1 0], under 0.05 along [0 0 1], and next to nothing at right angles to both.", "Spins at the conduction edge: the band's two branches lie within 1 meV of each other. Near the zone-boundary point k = (0, 1, 0) they part by 2αk, with a linear coefficient α of 0.15 eV Å along [1 0 0] and next to nothing across it. The spins keep mostly to one axis, along [0 1 0]. Their component along it makes up 98% of their squared length, with each direction of k weighted by its splitting squared. Rashba's pattern makes up 37% of the spins' squared length, with the same weights."]}, "run_times": {"this_property": ["r²SCAN single point, 2 runs (10 atoms): 19 s (36 k-points) and 38 s (128 k-points) on 4 vCPUs (Intel Xeon).", "r²SCAN single point with band energies, 3 runs (10 atoms, 36 k-points): from 23 s (bands at 10 k-points) to 43 s (bands at 53 k-points) on 4 vCPUs (Intel Xeon), summing to 1.7 min.", "r²SCAN+SOC single point with band energies (10 atoms, 36 k-points, with a search for the band edges over many further k-points): 2.0 min on 16 vCPUs (Intel Xeon).", "Together these used 42 vCPU-minutes."]}}